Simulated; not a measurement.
{"formula": "SrMn3Ge2", "space_group": "P6_3/mmc", "property": "Bader charges", "method": {"name": "r²SCAN, with Bader's analysis of the density", "program": "our DFT code", "known_error": "In our tests on over 100 crystals, our DFT code's and VASP's mean charges of an element differed by 0.01 e in the median, and by about 0.3 e at most, in perchlorates, where our DFT code's match a calculation with all the electrons."}, "notes": ["Sites are numbered by element in the order of the structure's list, and are given only where an element's atoms differ by 0.05 e or more.", "A Bader charge is not an oxidation state: in a salt it's usually smaller, and in an alloy it also counts how the atoms share the space.", "Our own script averages the atoms' charges, and gives any maximum of the density on a bond between two like atoms of a non-metal or metalloid to those atoms.", "Electrons between the atoms, as in an electride, count as an atom's unless the density has a maximum there.", "The remaining notes are on the crystal's structure and ground state.", "r²SCAN can give a metal moments that are too large, or that the real one lacks, and can choose the wrong order.", "r²SCAN's large moments on Mn made several metals' volumes over 5% too large in our tests."], "values": {"mean_charges_e": {"Sr": 1.38, "Mn": 0.39, "Ge": -1.28}, "charges_of_unlike_sites_e": {"Mn1": 0.47, "Mn2": 0.35}, "mean_basin_volumes_Å3": {"Sr": 20.3, "Mn": 15.0, "Ge": 27.4}}, "structure": {"cell": {"a": 4.308, "c": 14.939}, "sites": [["Sr", "2b", 0, 0, 0.25], ["Mn", "2a", 0, 0, 0], ["Mn", "4f", "1/3", "2/3", 0.0695], ["Ge", "4f", "1/3", "2/3", 0.6085]], "relaxed_in": "r²SCAN", "starting_structure": "a calculated one from the Alexandria database"}, "ground_state": {"method": "r²SCAN", "program": "our DFT code", "energy_above_hull_meV_per_atom": 58, "magnetic_order": "ferrimagnetic"}, "run_times": {"this_property": ["Our DFT code, r²SCAN single point with Bader charges (12 atoms, 576 k-points, spin-polarised): 45 s on 16 vCPUs (Intel Xeon)."]}}